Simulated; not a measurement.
{"formula": "RbGe2SiP3", "space_group": "Pmc2_1", "property": "Bader charges", "method": {"name": "r²SCAN+rVV10, with Bader's analysis of the density", "program": "our DFT code", "known_error": "In our tests on over 100 crystals, our DFT code's and VASP's mean charges of an element differed by 0.01 e in the median, and by about 0.3 e at most, in perchlorates, where our DFT code's match a calculation with all the electrons."}, "notes": ["Sites are numbered by element in the order of the structure's list, and are given only where an element's atoms differ by 0.05 e or more.", "A Bader charge is not an oxidation state: in a salt it's usually smaller, and in an alloy it also counts how the atoms share the space.", "Our own script averages the atoms' charges, and gives any maximum of the density on a bond between two like atoms of a non-metal or metalloid to those atoms."], "caution": "The crystal's structure or ground state is in some doubt; see the notes after the results.", "values": {"mean_charges_e": {"Rb": 0.79, "Ge": 0.44, "Si": 1.35, "P": -1.01}, "charges_of_unlike_sites_e": {"Ge1": 0.16, "Ge2": 0.72, "P1": -1.01, "P2": -0.8, "P3": -1.22}, "mean_basin_volumes_Å3": {"Rb": 29.5, "Ge": 22.2, "Si": 13.3, "P": 30.1}}, "structure": {"cell": {"a": 3.613, "b": 9.416, "c": 10.627}, "sites": [["Rb", "2a", 0, 0.1079, 0], ["Ge", "2a", 0, 0.2592, 0.2973], ["Ge", "2b", 0.5, 0.35, 0.5886], ["Si", "2a", 0, 0.4891, 0.862], ["P", "2a", 0, 0.3064, 0.7218], ["P", "2b", 0.5, 0.1845, 0.4286], ["P", "2b", 0.5, 0.4291, 0.987]], "relaxed_in": "r²SCAN+rVV10", "starting_structure": "a calculated one, made by putting other elements into a structure from the Materials Project or the Crystallography Open Database and relaxing it with the learned potential PET-OMat"}, "ground_state": {"method": "r²SCAN+rVV10", "program": "our DFT code", "energy_above_hull_meV_per_atom": 56, "magnetic_order": "none"}, "notes_on_the_results": {"notes": ["The remaining notes are on the crystal's structure and ground state.", "At its size, the gap in r²SCAN+rVV10 is typically 20 to 40% too narrow, by our tests, and can be under half the real one."]}, "run_times": {"this_property": ["Our DFT code, r²SCAN+rVV10 single point with Bader charges (14 atoms, 108 k-points): 46 s on 4 vCPUs (Intel Xeon)."]}}